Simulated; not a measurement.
{"formula": "Zr6P2N", "space_group": "C2/m", "property": "relaxed structure and formation energy", "method": {"name": "r²SCAN", "program": "dft", "known_error": "On compounds other than oxides and halides in our tests, it missed measured formation enthalpies by 0.06 eV per atom and volumes by 1.6% on average. Its competing phases and elements may have used any of our builds. Put on one zero, their energies agreed within 0.13 meV per atom in nine of ten, but about one magnetic run in fifty ended in another state."}, "notes": ["A learned potential took the relaxation's first steps, and DFT finished it. No distortion of lower symmetry was looked for, except any that an order of spins or orbitals brings, so the crystal may be unstable against one.", "The hull is built from a list of measured and predicted phases of these elements, in the same method. Most of those were relaxed by a learned potential and then loosely by DFT, which in a few left the potential's cell as it was.", "In our tests the cohesive energies of 22 transition metals missed by 0.4 eV per atom on average, and a compound carries its elements' errors in proportion.", "The states at the Fermi level are averaged over about 0.1 eV.", "A label such as Zr1 counts that element's sites, in the structure's order.", "The formation energy is relative to ω-Zr (lower in r²SCAN than its usual form), black P (measured enthalpies usually start from red P or else from white P, which lies higher) and N₂ molecules.", "Our list of phases has no other structure of this formula, so none was compared."], "structure": {"cell": {"a": 10.879, "b": 3.502, "c": 8.448, "beta": 91.18}, "sites": [["Zr", "4i", 0.0618, 0, 0.7497], ["Zr", "4i", 0.359, 0, 0.5563], ["Zr", "4i", 0.3655, 0, 0.9504], ["P", "4i", 0.2488, 0, 0.2509], ["N", "2a", 0, 0, 0]], "relaxed_in": "r²SCAN", "before_relaxation": {"source": "a calculated one from the Alexandria database", "space_group": "C2/m", "cell": {"a": 10.866, "b": 3.52, "c": 8.478, "beta": 91.13}, "sites": [["Zr", "4i", 0.0613, 0, 0.7488], ["Zr", "4i", 0.3593, 0, 0.5562], ["Zr", "4i", 0.3653, 0, 0.9499], ["P", "4i", 0.2485, 0, 0.2513], ["N", "2a", 0, 0, 0]]}}, "values": {"formation_energy_eV_per_atom": -1.255, "energy_above_hull_meV_per_atom": 27, "cohesive_energy_eV_per_atom": 6.33, "band_gap_eV": 0.0, "states_at_fermi_level_per_eV_per_atom": 0.54, "unenhanced_sommerfeld_coefficient_mJ_per_K2_per_mol_of_atoms": 1.27, "density_g_per_cm3": 6.43, "volume_Å3_per_atom": 17.88, "magnetic_order": "none", "dimensions_of_bonding": 3, "is_polar": false, "nearest_neighbours_Å": {"Zr–N": 2.23, "Zr–P": 2.68}, "neighbours": {"Zr1": "1 N at 2.23 Å, 3 P (2 at 2.70 and 1 at 3.38 Å) and 12 Zr at 3.17 to 3.68 Å", "Zr2": "3 P (2 at 2.68 and 1 at 2.82 Å) and 11 Zr at 3.08 to 3.65 Å", "Zr3": "2 N at 2.31 Å (98° apart), 3 P (2 at 2.72 and 1 at 2.86 Å) and 11 Zr at 3.03 to 3.68 Å", "P": "9 Zr (8 at 2.68 to 2.86 and 1 at 3.38 Å)", "N": "6 Zr (2 at 2.23 and 4 at 2.31 Å) [NZr₆ octahedron, angles 82 to 98°]"}, "lowest_mixture_of_other_formulas": [{"formula": "Zr3PN", "space_group": "Cmcm", "share_of_atoms": 0.556, "formation_energy_eV_per_atom": -1.553, "structure_is_from": "Alexandria"}, {"formula": "Zr3P", "space_group": "P4_2/n", "share_of_atoms": 0.444, "formation_energy_eV_per_atom": -0.944, "structure_is_from": "the Materials Project"}], "energy_above_that_mixture_meV_per_atom": 27}, "notes_on_the_results": {"notes": ["Through its 3 P and 1 N, Zr1 shares edges with 6 Zr, and corners with 17 Zr (Zr–P/N–Zr 63 to 180°). Through its 3 P, Zr2 shares edges with 4 Zr, and corners with 16 Zr (Zr–P–Zr 63 to 140°). Through its 3 P and 2 N, Zr3 shares edges with 11 Zr, and corners with 12 Zr (Zr–N/P–Zr 117 to 180°).", "The relaxed crystal is itself among the listed phases, one from Alexandria.", "No lower state came from starting with parallel or opposed spins."]}, "run_times": {"relaxation_and_ground_state": ["The learned potential PET-MAD, first guess at the structure, which DFT may not use (9 atoms): 12 s on 4 vCPUs (AMD EPYC).", "r²SCAN single point, 4 runs (9 atoms): from 9 s (240 k-points, light settings) to 13 s (60 k-points, spin-polarised) on 4 vCPUs (AMD EPYC), summing to 44 s.", "r²SCAN single point, 9 runs: from 8 s (9 atoms, 240 k-points, spin-polarised, light settings) to 26 s (18 atoms, 120 k-points, spin-polarised, light settings) on 16 vCPUs (AMD EPYC), summing to 1.9 min.", "r²SCAN relaxation, 2 runs (9 atoms): 12 s (288 k-points, 6 steps) and 16 s (576 k-points, 4 steps) on 16 vCPUs (AMD EPYC).", "r²SCAN single point with band energies (9 atoms, 288 k-points, bands at 348 k-points): 14 s on 16 vCPUs (AMD EPYC).", "Together these used 45 vCPU-minutes."]}}